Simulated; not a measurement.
{"formula": "CaLaAgZn", "space_group": "F-43m", "property": "optical response and colour of a metal", "method": {"name": "r²SCAN", "program": "dft", "known_error": "In our tests on 21 metals, its reflectance near 633 nm missed the measured one by 4 percentage points in the median, but by 19 to 28 in copper, TiN and AuAl₂, and in an earlier test by 38 in VN."}, "notes": ["The spectrum is that of independent particles, without local fields or spin–orbit coupling. The free electrons' damping isn't calculated, but taken as 0.1 eV. The transitions between bands are smeared by 0.1 eV, and their lifetimes, which would smooth peaks and dips, are left out.", "A reflectance is a flat surface's at normal incidence, and the colour is that of its mirror reflection in daylight. They and ε are means over polarisations. The film is free-standing and has that mean ε, and the sunlight is AM1.5G. The sphere is far smaller than the wavelength, and a value for a range is a mean over photon energy. The dip is the lowest clear local minimum from 390 to 750 nm, and its place is only rough.", "r²SCAN puts the filled d bands of Ag too high, so any transitions from them begin too low, in a true metal by some tenths of an eV. r²SCAN misplaces the f levels of La, so the transitions from or to them are unreliable.", "The lowest plasmon is taken as the first energy at which ε₁ rises through zero with an ε₂ under 2, or under 5 if that zero is sharp. The strongest peak of energy loss can lie far higher."], "values": {"unscreened_plasma_energy_of_free_electrons_eV": 3.85, "lowest_plasmon_eV": 3.58, "interband_onset_eV": null, "width_of_clear_window_above_plasmon_eV": 0.0, "reflectance_percent": {"450 nm": 40, "550 nm": 59, "633 nm": 52, "650 nm": 52}, "permittivity_at_633_nm": {"ε1": -3.1, "ε2": 13}, "dip_in_reflectance": {"wavelength_nm": 420, "reflectance_percent": 34}, "interband_ε2": {"0.5 eV": 76, "0.75 eV": 27, "1 eV": 20, "1.25 eV": 15, "1.5 eV": 14, "2 eV": 13, "3 eV": 6.2, "5 eV": 4.9}, "plasmonic_quality_−ε1/ε2_at_633_nm": 0.24, "colour_CIELAB": {"L*": 80, "a*": -11, "b*": 14, "C*": 18}, "sunlight_absorbed_by_an_opaque_piece_percent": 41, "daylight_through_a_10_nm_film_percent": 35, "absorption_of_a_small_sphere_in_water_um2_per_um3": {"400 to 700 nm": 31, "700 to 1350 nm": 8.4}, "mean_interband_ε2_from_800_to_2500_nm": 25}, "structure": {"cell": {"a": 7.458}, "sites": [["Ca", "4a", 0, 0, 0], ["La", "4b", 0.5, 0.5, 0.5], ["Ag", "4c", 0.25, 0.25, 0.25], ["Zn", "4d", 0.75, 0.75, 0.75]], "relaxed_in": "r²SCAN", "starting_structure": "a calculated one from the Alexandria database"}, "ground_state": {"method": "r²SCAN", "program": "dft", "energy_above_hull_meV_per_atom": 11, "magnetic_order": "none"}, "notes_on_the_results": {"notes": ["The mean ε₁ first rises through zero at 3.05 eV, but with an ε₂ of 6.4 that is too damped to count as a plasmon. The lowest zero that is sharp, or has little loss, is the plasmon at 3.58 eV.", "Up to 8 eV, the mean ε₂ of the transitions between bands has local peaks of 7.0 at 3.2 eV and 10 at 4.2 eV. It is already over 1 at 0.3 eV, the lowest energy that is looked at, so no onset is given. It is over 1 at the plasmon, so no clear window, in which it would stay under 1, opens there.", "Between 0.5 and 5 eV, a small sphere of it in water absorbs with its most prominent peak at 3.51 eV, where its cross-section for each volume is 59 μm² per μm³ and ε is −0.84 + 5.0i. By 5 eV that cross-section has risen further, to 80. The sphere's plasmon needs ε₁ near −3.5 and a small ε₂."]}, "run_times": {"this_property": ["r²SCAN single point with independent-particle optics (4 atoms, 8×8×8 k-mesh, 74 bands, k·p interpolation between the k-points): 25 s on 4 vCPUs (AMD EPYC)."]}}